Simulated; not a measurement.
{"formula": "Sc2InAl", "space_group": "Cmmm", "property": "magnetic ground state among collinear orders", "method": {"name": "r²SCAN", "program": "dft", "known_error": "On metals with no moment on V to Ni or in an f shell in our tests, it told rightly whether a magnet has a net moment or is an antiferromagnet in 4 of 7, gave moments to 7 of 18 that have no magnetic order, and made weak magnets' moments several times too large. Its competing phases and elements may have used any of our builds. Put on one zero, their energies agreed within 0.13 meV per atom in nine of ten, but about one magnetic run in fifty ended in another state."}, "notes": ["The moments are spins alone, and a site's is that within a sphere whose radius is about 0.4 of its atom's shortest bond.", "r²SCAN can give a metal moments that are too large, or that the real one lacks, and can choose the wrong order."], "caution": "Some of these results are doubtful; see the notes after them.", "values": {"magnetic_order": "antiferromagnetic", "kind_of_order_is_decided_in_this_method": false, "net_moment_μB_per_formula_unit": 0.0, "site_moments_μB": {"Sc": [0.34, -0.34]}, "list_of_orders": [{"order": "the ground state's order (spins opposed in none of the Sc–Sc pairs at 3.08 Å, none at 3.17 Å and all at 4.27 Å)", "energy_meV_per_magnetic_atom": -5.4}, {"order": "spins opposed in none of the Sc–Sc pairs at 3.08 Å, none at 3.17 Å and half at 4.27 Å", "energy_meV_per_magnetic_atom": -1.7}, {"order": "parallel spins", "energy_meV_per_magnetic_atom": 0}, {"order": "spins opposed in none of the Sc–Sc pairs at 3.08 Å, all at 3.17 Å and none at 4.27 Å", "energy_meV_per_magnetic_atom": 9.3}, {"order": "spins opposed in all of the Sc–Sc pairs at 3.08 Å, none at 3.17 Å and none at 4.27 Å", "energy_meV_per_magnetic_atom": 25}]}, "structure": {"cell": {"a": 6.21, "b": 8.56, "c": 3.136}, "sites": [["Sc", "4e", 0.25, 0.25, 0], ["In", "2c", 0.5, 0, 0.5], ["Al", "2d", 0, 0, 0.5]], "relaxed_in": "r²SCAN", "starting_structure": "a calculated one from the Alexandria database"}, "ground_state": {"method": "r²SCAN", "program": "dft", "energy_above_hull_meV_per_atom": 22}, "notes_on_the_results": {"notes": ["By their coarse meshes of k-points, the list's energies can be several meV off.", "Another structure of this formula, one from Alexandria in space group P4/mmm, lies 13 meV per atom below the crystal.", "The magnetic order is undecided, since the lowest states are too close to rank with confidence. One of them has a net moment of 0.9 μB per formula unit, and the values are for another. Spins are parallel out to 3.14 Å, and opposed in all of the Sc–Sc pairs at 4.28 Å and in none at 4.41 Å. The spins form alternating (010) layers, 4.3 Å apart.", "This is the lowest state found from 11 collinear starts. The list's distances and energies, per Sc, are from rougher runs with fewer k-points, on the structure relaxed from parallel spins. With the two compared states relaxed and with the full k-points, this state lies 3.9 meV per Sc below parallel spins. The list leaves out further states, from +11.5 up."]}}